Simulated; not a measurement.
{"formula": "Sb8Se3S9", "space_group": "P-1", "property": "effective masses", "method": {"name": "r²SCAN+rVV10 without spin–orbit coupling or phonons, as the bare bands' conductivity masses, averaged over each edge's carriers at 300 K", "program": "The DFT code and BoltzTraP2 26.3.1", "known_error": "In our tests against HSE06 with spin–orbit coupling, r²SCAN's mean masses were 8% off for the electrons of 12 semiconductors and 13% off for the holes of nine, which were mostly too light."}, "notes": ["A carrier's mass is the harmonic mean over directions.", "The distance to the next band is the least at one k-point, among the states within 0.1 eV of the edge.", "Spin–orbit coupling on its heavy atoms can change the masses markedly.", "Coordinates of k are in the reciprocal axes of the conventional cell.", "The remaining notes are on the crystal's structure and ground state.", "The gap in r²SCAN+rVV10 is typically 20 to 30% too narrow, by our tests."], "values": {"electron_mass_mₑ": 0.44, "electron_masses_by_direction_mₑ": {"along a": 0.18, "along b": 1.0, "normal to the ab plane": 6.1}, "electron_density_of_states_mass_mₑ": 1.2, "effective_density_of_conduction_states_at_300_K_per_cm3": 3.5e+19, "conduction_bottom_at": "zone-boundary point k = (0, 0.5, 0)", "distance_to_the_next_conduction_band_eV": 0.0, "hole_mass_mₑ": 1.4, "hole_masses_by_direction_mₑ": {"at 10° from b": 0.94, "along a": 1.3, "at 10° from the normal to the ab plane": 3.0}, "hole_density_of_states_mass_mₑ": 2.0, "effective_density_of_valence_states_at_300_K_per_cm3": 7.3e+19, "valence_top_at": "near k = (0.01, −0.16, 0.43)", "distance_to_the_next_valence_band_eV": 0.0}, "structure": {"cell": {"a": 7.746, "b": 11.295, "c": 12.222, "alpha": 90.31, "beta": 108.35, "gamma": 90}, "sites": [["Sb", "2i", 0.0511, 0.4671, 0.3536], ["Sb", "2i", 0.113, 0.3342, 0.9701], ["Sb", "2i", 0.1396, 0.8228, 0.5312], ["Sb", "2i", 0.2049, 0.96, 0.1508], ["Sb", "2i", 0.3083, 0.0334, 0.8532], ["Sb", "2i", 0.3606, 0.168, 0.473], ["Sb", "2i", 0.3928, 0.6721, 0.0293], ["Sb", "2i", 0.4448, 0.5336, 0.6462], ["Se", "2i", 0.0186, 0.1958, 0.7832], ["Se", "2i", 0.0961, 0.8691, 0.944], ["Se", "2i", 0.2711, 0.3048, 0.2863], ["S", "2i", 0.0633, 0.0613, 0.3783], ["S", "2i", 0.1461, 0.3757, 0.5458], ["S", "2i", 0.187, 0.5591, 0.1204], ["S", "2i", 0.2284, 0.6893, 0.7044], ["S", "2i", 0.3143, 0.4431, 0.8739], ["S", "2i", 0.3492, 0.6203, 0.4515], ["S", "2i", 0.3983, 0.1231, 0.0468], ["S", "2i", 0.4345, 0.9414, 0.6212], ["S", "2i", 0.4776, 0.8063, 0.2051]], "relaxed_in": "r²SCAN+rVV10", "starting_structure": "an ordered model of a disordered alloy, made by putting other elements into a structure from the Materials Project or the Crystallography Open Database and relaxing it with the learned potential PET-OMat"}, "ground_state": {"method": "r²SCAN+rVV10", "program": "dft", "energy_above_hull_meV_per_atom": 4, "magnetic_order": "none"}, "run_times": {"this_property": ["r²SCAN+rVV10 single point with band energies, 7 runs (40 atoms, 12 k-points): from 9 s (bands at 1 k-point) to 2.9 min (bands at 266 k-points) on 16 vCPUs (AMD EPYC), summing to 13 min.", "BoltzTraP2, band interpolation and Boltzmann transport (40 atoms, 11 bands, 768 irreducible k-points): 16 s on 4 vCPUs (Intel Xeon).", "Together these used 3.5 vCPU-hours."]}}